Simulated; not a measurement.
{"formula": "SiO2", "space_group": "P3_221", "property": "a dopant's or impurity's charge states, levels and formation energy", "of": {"defect": "Na on Si's site"}, "series": ["Guests on Si's site in SiO2 (P3_221)", "Na on Si's site in different crystals"], "results": {"r²SCAN": {"method": {"name": "r²SCAN supercell at one k-point, searched from several starting structures in PBEsol, corrected for its size, and set against HSE06's band edges, with the energies of the states that are stable or nearly so from a larger supercell of 162 atoms", "program": "VASP 6.6.1 for the supercells and the alignment of the band edges, and our DFT code for the host's permittivities, gap in HSE06 and competing phases, with our own scripts for the search, the relaxations and the size correction", "known_error": "As it's run here, against 16 measured levels of s and p elements on a site (12 in Si or Ge), this method was 0.09 eV off on average, or 7% of the gap (34% at worst), where guessing mid-gap is 31% off. That passed our mark. It gave no value for 2 more. The tests of the method as it's run here weren't blind: the calculation, and our rules for which values count, were refined after results on those cases had been seen, though nothing was fitted to them. Localised holes have come out as much as 0.8 eV too deep, which for Zn in Ga₂O₃ was 108% of the measured depth. Formation energies were checked only for 8 interstitial 3d metals in Si, and were 0.43 eV (16%) from measured ones on average, and mostly too low.", "formation_energies": "They are VASP's, all lowered by 0.10 eV, which is our DFT code's difference from it on single points at a charge of −3, each with its own elements. That is because VASP's PAW files here are lighter."}, "values": {"host_band_gap_in_HSE06_eV": 7.79, "stable_charges": [3, 1, 0, -1, -2, -3], "transition_levels": [{"charges": "+3/+1", "above_valence_band_eV": 0.87, "below_conduction_band_eV": 6.92}, {"charges": "+1/0", "above_valence_band_eV": 2.64, "below_conduction_band_eV": 5.15}, {"charges": "0/-1", "above_valence_band_eV": 3.04, "below_conduction_band_eV": 4.75}, {"charges": "-1/-2", "above_valence_band_eV": null, "below_conduction_band_eV": null}, {"charges": "-2/-3", "rests_on": "the carrier's orbital in the distorted cell without it, which avoids self-interaction", "above_valence_band_eV": 5.57, "below_conduction_band_eV": 2.23, "kind": "hole localised at the defect"}], "formation_energy_with_fermi_level_at_valence_band_top_eV": {"+3": 2.65, "+2": 3.91, "+1": 4.4, "0": 7.05, "-1": 10.09, "-2": 13.77, "-3": 19.34}, "formation_energy_with_fermi_level_in_mid_gap_eV": 5.98, "growth_for_these_energies": {"favours_the_defect": "most", "chemical_potentials_from_elements_at_0_K_eV": {"Na": -2.66, "Si": -6.86}, "in_equilibrium_with": ["O₂ gas at 1000 K and 1 bar", "solid Na₂Si₂O₅ from the Materials Project"]}, "unpaired_electrons": {"+3": 0, "+1": 0, "0": 1, "-1": 0, "-2": 1, "-3": 0}, "capture_of_a_carrier": {"charge_before": 0, "captures": "electron", "zero_phonon_line_eV": 4.75, "mean_phonon_energy_meV": 79, "huang_rhys_factor": null, "classical_barrier_to_nonradiative_capture_eV": 1.75, "emission_peak_if_radiative_eV": 3.25, "emission_width_at_300_K_eV": 0.85}, "further_charges_may_be_stable": true}, "bader_charges": {"method": "Bader's partition of r²SCAN's density in our DFT code, on VASP's structures and spins, in units of e. They are usually much smaller than formal charges.", "by_the_cell's_charge": {"+3": {"guest": 0.89, "atom_that_it_replaces": 3.37, "nearest_neighbours": [{"element": "O", "count": 5, "mean_charge": -1.37, "in_the_perfect_crystal": -1.68}]}, "+1": {"guest": 0.9, "atom_that_it_replaces": 3.37, "nearest_neighbours": [{"element": "O", "count": 6, "mean_charge": -1.41, "in_the_perfect_crystal": -1.68}]}, "0": {"guest": 0.89, "atom_that_it_replaces": 3.37, "nearest_neighbours": [{"element": "O", "count": 6, "mean_charge": -1.47, "in_the_perfect_crystal": -1.68}]}, "−1": {"guest": 0.88, "atom_that_it_replaces": 3.37, "nearest_neighbours": [{"element": "O", "count": 6, "mean_charge": -1.55, "in_the_perfect_crystal": -1.68}]}, "−3": {"guest": 0.86, "atom_that_it_replaces": 3.37, "nearest_neighbours": [{"element": "O", "count": 4, "mean_charge": -1.63, "in_the_perfect_crystal": -1.68}]}}}, "second_code": {"method": "Our DFT code repeated the stable states in r²SCAN as single points on VASP's structures and spins, with its own PAW files and its own energies of the elements. It then searched each for a lower electronic state, with the spin free and the atoms held. The structures, the band edges, any change in a larger supercell and any hydrogen-like estimate are taken from the first calculation, so those aren't checked. For a localised carrier only the closed shell at its structure was repeated, since its energy is taken from that.", "levels_above_valence_band": {"(+3/+1)": {"VASP_eV": 0.87, "dft_eV": 0.95, "difference_as_percent_of_the_gap": 1.0}, "(+1/0)": {"VASP_eV": 2.64, "dft_eV": 2.69, "difference_as_percent_of_the_gap": 0.6}, "(0/−1)": {"VASP_eV": 3.04, "dft_eV": 3.07, "difference_as_percent_of_the_gap": 0.4}, "(−2/−3)": {"VASP_eV": 5.57, "dft_eV": 5.57, "difference_as_percent_of_the_gap": 0.0}}, "formation_energy_from_the_elements_in_mid_gap": {"VASP_eV": 10.28, "dft_eV": 10.18, "difference_as_percent": -1.0}, "search_by_charge": {"+3": "It found no state more than 0.05 eV lower.", "+1": "It found no state more than 0.05 eV lower.", "0": "It found no state more than 0.05 eV lower.", "−1": "It found no state more than 0.05 eV lower.", "−3": "It found no state more than 0.05 eV lower."}}, "g0w0": {"method": "Our DFT code ran G₀W₀ from r²SCAN, without spin–orbit coupling, on the host's own cell, with a k-mesh of 3×3×3, and on the defect's closed shells, with the supercell's 72 sites and one k-point. A closed shell's quasiparticle gives the level with the atoms held, and our own code corrects that for the cell's size, taking its charge as a point. VASP's energy of the relaxation that follows is added where an electron leaves, and subtracted where one arrives. A level that takes several electrons at once is the mean of its steps. These levels weren't converged in the cell's size or checked against measurements, and a d or f level can depend strongly on the functional from which G₀W₀ starts.", "host's_gap_eV": 9.7, "levels": {"(+3/+1)": {"r²SCAN's_level_as_percent_of_HSE06's_gap": 11, "no_value_in_G₀W₀": "Some of the charge went to a band."}, "(+1/0)": {"r²SCAN's_level_as_percent_of_HSE06's_gap": 34, "G₀W₀'s_level_above_its_valence_band_eV": 4.01, "as_percent_of_its_gap": 41, "steps": [{"from_charge": 1, "to_charge": 0, "G₀W₀'s_level_with_the_atoms_held_eV": 8.05, "r²SCAN's_relaxation_energy_eV": 4.03, "change_in_a_larger_supercell_eV": -0.02}]}, "(0/−1)": {"r²SCAN's_level_as_percent_of_HSE06's_gap": 39, "G₀W₀'s_level_above_its_valence_band_eV": 3.94, "as_percent_of_its_gap": 41, "steps": [{"from_charge": -1, "to_charge": 0, "G₀W₀'s_level_with_the_atoms_held_eV": 2.85, "r²SCAN's_relaxation_energy_eV": 1.01, "change_in_a_larger_supercell_eV": 0.09}]}}}}, "HSE06": {"method": {"name": "HSE06 supercell at one k-point, with the atoms relaxed from where r²SCAN left them after a search in PBEsol, and also from where the other hybrid did, and corrected for its size, with r²SCAN's changes of energy in a larger supercell of 162 atoms", "program": "Our DFT code, after the semilocal runs in VASP 6.6.1, with our own scripts for the search, the relaxations and the size correction", "known_error": "As it's run here, against 18 measured levels of s and p elements on a site (13 in Si or Ge), this method was 0.08 eV off on average, or 9% of the gap (36% at worst), and mostly too high, where guessing mid-gap is 32% off. That passed our mark. The tests of the method as it's run here weren't blind: the calculation, and our rules for which values count, were refined after results on those cases had been seen, though nothing was fitted to them. It usually binds a localised hole less deeply than the study in r²SCAN does."}, "values": {"host_band_gap_eV": 7.82, "stable_charges": [3, 1, 0, -1, -3], "transition_levels": [{"charges": "+3/+1", "above_valence_band_eV": 0.94, "below_conduction_band_eV": 6.89}, {"charges": "+1/0", "above_valence_band_eV": 2.91, "below_conduction_band_eV": 4.91}, {"charges": "0/-1", "above_valence_band_eV": 2.94, "below_conduction_band_eV": 4.88}, {"charges": "-1/-3", "above_valence_band_eV": 4.62, "below_conduction_band_eV": 3.2}], "further_charges_may_be_stable": true}}, "DD-RSH-CAM": {"method": {"name": "DD-RSH-CAM supercell at one k-point, with the atoms relaxed from where r²SCAN left them after a search in PBEsol, and also from where the other hybrid did, and from its own state with a further hole, and corrected for its size, with r²SCAN's changes of energy in a larger supercell of 162 atoms", "program": "Our DFT code, after the semilocal runs in VASP 6.6.1, with our own scripts for the search, the relaxations and the size correction", "known_error": "As it's run here, against 16 measured levels of s and p elements on a site (13 in Si or Ge), this method was 0.10 eV off on average, or 10% of the gap (42% at worst), and mostly too high, where guessing mid-gap is 31% off. That passed our mark. It gave no value for 2 more. The tests of the method as it's run here weren't blind: the calculation, and our rules for which values count, were refined after results on those cases had been seen, though nothing was fitted to them. Localised holes have come out over 1 eV too deep, which for Li in MgO is over 150% of the measured depth."}, "values": {"host_band_gap_eV": 10.96, "stable_charges": [3, 2, 1, 0, -1, -2, -3], "transition_levels": [{"charges": "+3/+2", "above_valence_band_eV": 2.95, "below_conduction_band_eV": 8.02}, {"charges": "+2/+1", "above_valence_band_eV": 3.32, "below_conduction_band_eV": 7.64}, {"charges": "+1/0", "above_valence_band_eV": 4.73, "below_conduction_band_eV": 6.23}, {"charges": "0/-1", "above_valence_band_eV": 5.33, "below_conduction_band_eV": 5.63}, {"charges": "-1/-2", "above_valence_band_eV": 6.27, "below_conduction_band_eV": 4.7}, {"charges": "-2/-3", "above_valence_band_eV": 6.92, "below_conduction_band_eV": 4.05}], "capture_of_a_carrier": {"charge_before": 0, "captures": "electron", "zero_phonon_line_eV": 5.63, "relaxation_energy_eV": 1.6, "mean_phonon_energy_meV": 98, "huang_rhys_factor": null, "classical_barrier_to_nonradiative_capture_eV": 2.53, "emission_peak_if_radiative_eV": 4.03, "emission_width_at_300_K_eV": 0.95}, "further_charges_may_be_stable": true}}}, "formation_energy_from_the_elements_in_mid_gap": {"about": "The guest comes from its element at 0 K, and any atom that it replaces returns to its own, so no compound limits their chemical potentials. The Fermi level is in the middle of HSE06's gap, and each method has its own lowest charge there. The elements have r²SCAN's structures and magnetic orders in each method, but for weak moments and moves worth under 0.05 eV, and any change that r²SCAN found in a larger supercell is added in each, unless the notes on HSE06 say otherwise. Unless it's noted otherwise, the r²SCAN and rev-vdW-DF2 values are VASP's, shifted by our DFT code's difference from it on single points in r²SCAN. The HSE06 value comes from the same code and supercells as its levels, with no dispersion forces. The rev-vdW-DF2 value comes from single points in VASP on r²SCAN's structures and spins, at each charge within 0.5 eV of the lowest in r²SCAN. HSE06's and rev-vdW-DF2's formation energies haven't been checked against measurements. The charge in mid-gap is −2 in r²SCAN, −1 in HSE06.", "r²SCAN": {"program": "VASP, shifted towards our DFT code", "charge": -2, "energy_eV": 10.18}, "HSE06": {"program": "our DFT code", "charge": -1, "energy_eV": 10.61, "by_charge_with_fermi_level_at_valence_band_top_eV": {"+3": 6.79, "+1": 8.67, "0": 11.58, "−1": 14.52, "−3": 23.76}}, "rev-vdW-DF2": {"no_value": "In r²SCAN the state in mid-gap has a localised carrier that this functional isn't expected to hold, so it wasn't run."}, "agreement": {"on_the_sign": "they agree", "spread_eV": 0.43, "spread_as_percent_of_the_mean_size": 4}}, "explaining_quantities": {"about": "These are for the first supercell, and the charges that came out stable, except those whose energy is only an estimate. Each functional relaxes from the last one's structure, and stops once it's predicted to gain under 8 meV more (16 in r²SCAN, after its first step), so distances may be a few hundredths of an Å off its own minimum, or still the last one's. One k-point can split bonds that should be equal, by as much as 6% for a soft centre in a narrow gap, and so a splitting of that size doesn't show a real distortion. A guest's move off its site may be false too. Orbitals are Kohn–Sham ones at the supercell's one k-point, which misses the band edges, and count from that functional's own valence-band top with no correction for the cell's charge, so they aren't transition levels. The nearest atoms needn't all be bonded.", "host_band_edges_on_r²SCAN's_structure_with_the_mean_potentials_aligned": {"r²SCAN": {"valence_band_top_eV": 0.0, "conduction_band_bottom_eV": 6.6}, "HSE06": {"valence_band_top_eV": -0.89, "conduction_band_bottom_eV": 6.9}}, "host_static_permittivity_in_r²SCAN_principal_values": [4.4, 4.4, 4.6], "r²SCAN": {"moments_and_shares": "within VASP's atomic spheres", "nearest_atoms_of_the_replaced_atom_Å": {"O": [1.61, 1.61, 1.62, 1.62]}, "by_charge": {"+3": {"nearest_atoms_Å": {"O": [2.2, 2.21, 2.33, 2.46, 2.58, 2.69]}, "guest_off_its_site_Å": 2.35, "largest_move_of_a_host_atom_Å": 1.52, "the_cell's_moment_μB": 0, "highest_filled_orbital": {"eV": 0.55, "percent_on_the_guest": 0}, "lowest_empty_orbital": {"eV": 4.71, "percent_on_the_guest": 0}}, "+1": {"nearest_atoms_Å": {"O": [2.35, 2.36, 2.36, 2.4, 2.55, 2.7, 2.94]}, "guest_off_its_site_Å": 1.99, "largest_move_of_a_host_atom_Å": 1.55, "the_cell's_moment_μB": 0, "highest_filled_orbital": {"eV": 0.65, "percent_on_the_guest": 0}, "lowest_empty_orbital": {"eV": 4.87, "percent_on_the_guest": 0}}, "0": {"nearest_atoms_Å": {"O": [2.23, 2.31, 2.39, 2.47, 2.51, 2.51]}, "guest_off_its_site_Å": 1.73, "largest_move_of_a_host_atom_Å": 1.2, "the_cell's_moment_μB": 1, "moment_on_the_guest_μB": 0.0, "highest_filled_orbital": {"eV": 1.09, "percent_on_the_guest": 0}, "lowest_empty_orbital": {"eV": 2.01, "percent_on_the_guest": 0}}, "-1": {"nearest_atoms_Å": {"O": [2.16, 2.18, 2.33, 2.38, 2.4, 2.44]}, "guest_off_its_site_Å": 1.64, "largest_move_of_a_host_atom_Å": 1.29, "the_cell's_moment_μB": 0, "highest_filled_orbital": {"eV": 1.96, "percent_on_the_guest": 0}, "lowest_empty_orbital": {"eV": 5.68, "percent_on_the_guest": 0}}, "-2": {"nearest_atoms_Å": {"O": [2.08, 2.08, 2.11, 2.17]}, "guest_off_its_site_Å": 0.2, "largest_move_of_a_host_atom_Å": 0.78, "percent_of_the_trapped_carrier_on_the_guest": 0}, "-3": {"nearest_atoms_Å": {"O": [2.1, 2.11, 2.14, 2.14]}, "guest_off_its_site_Å": 0.31, "largest_move_of_a_host_atom_Å": 0.81, "the_cell's_moment_μB": 0, "highest_filled_orbital": {"eV": 2.16, "percent_on_the_guest": 0}, "lowest_empty_orbital": {"eV": 7.3, "percent_on_the_guest": 0}}}}, "HSE06": {"moments_and_shares": "Hirshfeld's and Voronoi's, in our DFT code", "nearest_atoms_of_the_replaced_atom_Å": {"O": [1.61, 1.61, 1.61, 1.61]}, "by_charge": {"+3": {"nearest_atoms_Å": {"O": [2.19, 2.2, 2.33, 2.47, 2.57, 2.69]}, "guest_off_its_site_Å": 2.37, "largest_move_of_a_host_atom_Å": 1.53, "the_cell's_moment_μB": 0, "highest_filled_orbital": {"eV": 0.67, "percent_on_the_guest": 1}, "lowest_empty_orbital": {"eV": 7.05, "percent_on_the_guest": 0}}, "+1": {"nearest_atoms_Å": {"O": [2.34, 2.35, 2.35, 2.41, 2.54, 2.69]}, "guest_off_its_site_Å": 2.0, "largest_move_of_a_host_atom_Å": 1.6, "the_cell's_moment_μB": 0, "highest_filled_orbital": {"eV": 0.7, "percent_on_the_guest": 0}, "lowest_empty_orbital": {"eV": 7.26, "percent_on_the_guest": 0}}, "0": {"nearest_atoms_Å": {"O": [2.19, 2.37, 2.39, 2.39, 2.42, 2.45]}, "guest_off_its_site_Å": 1.78, "largest_move_of_a_host_atom_Å": 1.18, "the_cell's_moment_μB": 1, "moment_on_the_guest_μB": 0.0, "highest_filled_orbital": {"eV": 1.38, "percent_on_the_guest": 0}, "lowest_empty_orbital": {"eV": 3.13, "percent_on_the_guest": 0}}, "-1": {"nearest_atoms_Å": {"O": [2.14, 2.19, 2.35, 2.36, 2.45, 2.48]}, "guest_off_its_site_Å": 1.62, "largest_move_of_a_host_atom_Å": 1.21, "the_cell's_moment_μB": 0, "highest_filled_orbital": {"eV": 1.93, "percent_on_the_guest": 1}, "lowest_empty_orbital": {"eV": 7.62, "percent_on_the_guest": 2}}, "-3": {"nearest_atoms_Å": {"O": [2.1, 2.1, 2.13, 2.13]}, "guest_off_its_site_Å": 0.3, "largest_move_of_a_host_atom_Å": 0.81, "the_cell's_moment_μB": 0, "highest_filled_orbital": {"eV": 2.15, "percent_on_the_guest": 0}, "lowest_empty_orbital": {"eV": 8.5, "percent_on_the_guest": 0}}}}, "DD-RSH-CAM": {"moments_and_shares": "Hirshfeld's and Voronoi's, in our DFT code", "nearest_atoms_of_the_replaced_atom_Å": {"O": [1.59, 1.59, 1.59, 1.59]}, "by_charge": {"+3": {"nearest_atoms_Å": {"O": [2.16, 2.18, 2.28, 2.44, 2.54, 2.7]}, "guest_off_its_site_Å": 2.42, "largest_move_of_a_host_atom_Å": 1.56, "the_cell's_moment_μB": 0, "highest_filled_orbital": {"eV": 0.89, "percent_on_the_guest": 1}, "lowest_empty_orbital": {"eV": 11.51, "percent_on_the_guest": 1}}, "+2": {"nearest_atoms_Å": {"O": [2.22, 2.24, 2.29, 2.38, 2.4, 2.64]}, "guest_off_its_site_Å": 2.21, "largest_move_of_a_host_atom_Å": 2.28, "the_cell's_moment_μB": 1, "moment_on_the_guest_μB": 0.0, "highest_filled_orbital": {"eV": 1.42, "percent_on_the_guest": 0}, "lowest_empty_orbital": {"eV": 7.96, "percent_on_the_guest": 1}}, "+1": {"nearest_atoms_Å": {"O": [2.29, 2.3, 2.32, 2.39, 2.57, 2.75]}, "guest_off_its_site_Å": 2.0, "largest_move_of_a_host_atom_Å": 1.79, "the_cell's_moment_μB": 0, "highest_filled_orbital": {"eV": 0.6, "percent_on_the_guest": 0}, "lowest_empty_orbital": {"eV": 10.83, "percent_on_the_guest": 4}}, "0": {"nearest_atoms_Å": {"O": [2.19, 2.33, 2.37, 2.41, 2.42, 2.52]}, "guest_off_its_site_Å": 1.78, "largest_move_of_a_host_atom_Å": 0.98, "the_cell's_moment_μB": 1, "moment_on_the_guest_μB": 0.0, "highest_filled_orbital": {"eV": 1.31, "percent_on_the_guest": 0}, "lowest_empty_orbital": {"eV": 7.55, "percent_on_the_guest": 1}}, "-1": {"nearest_atoms_Å": {"O": [2.11, 2.19, 2.36, 2.4, 2.54, 2.54]}, "guest_off_its_site_Å": 1.61, "largest_move_of_a_host_atom_Å": 1.01, "the_cell's_moment_μB": 0, "highest_filled_orbital": {"eV": 2.14, "percent_on_the_guest": 1}, "lowest_empty_orbital": {"eV": 11.11, "percent_on_the_guest": 2}}, "-2": {"nearest_atoms_Å": {"O": [2.03, 2.05, 2.08, 2.27]}, "guest_off_its_site_Å": 0.51, "largest_move_of_a_host_atom_Å": 0.89, "the_cell's_moment_μB": 1, "moment_on_the_guest_μB": 0.01, "highest_filled_orbital": {"eV": 2.33, "percent_on_the_guest": 1}, "lowest_empty_orbital": {"eV": 7.64, "percent_on_the_guest": 1}}, "-3": {"nearest_atoms_Å": {"O": [2.09, 2.09, 2.12, 2.12]}, "guest_off_its_site_Å": 0.29, "largest_move_of_a_host_atom_Å": 0.83, "the_cell's_moment_μB": 0, "highest_filled_orbital": {"eV": 2.46, "percent_on_the_guest": 0}, "lowest_empty_orbital": {"eV": 11.67, "percent_on_the_guest": 0}}}}}, "structure": {"host": {"relaxed_in": "r²SCAN", "relaxed_by": "our DFT code", "cell": {"a": 4.92, "c": 5.416}, "sites": [["Si", "3a", 0.4689, 0, "2/3"], ["O", "6c", 0.1439, 0.7308, 0.5489]], "starting_structure": "a measured one from the Crystallography Open Database"}, "defect_in_r²SCAN": {"supercell_vectors_Å": [[-4.92, -8.521, 0.0], [-9.839, 0.0, 0.0], [0.0, 0.0, -10.832]], "the_16_nearest_atoms_from_the_guest_by_charge_Å": {"+3": [["O", -1.8, -1.02, 0.72], ["O", 1.98, 0.98, 0.0], ["O", -1.26, 0.14, -1.95], ["O", 1.72, -1.28, -1.2], ["O", 0.52, 1.45, 2.08], ["O", 0.38, -1.97, 1.79], ["O", -2.58, 0.07, -1.13], ["O", -2.62, -1.1, -0.6], ["Si", 2.85, -0.22, -0.69], ["Si", 1.72, 2.09, 1.16], ["Si", -1.09, -2.45, 1.24], ["O", -0.7, 2.66, -1.21], ["Si", -0.84, 1.67, -2.49], ["O", 0.63, 1.39, -3.12], ["Si", -0.74, 1.71, 3.06], ["O", -0.92, -3.48, 0.03]], "+1": [["O", 1.38, 0.34, 1.87], ["O", 0.0, -1.82, -1.5], ["O", -2.24, 0.65, -0.36], ["O", 2.31, 0.58, -0.25], ["O", -0.41, 1.74, -1.81], ["O", -1.95, -0.82, 1.67], ["O", 2.65, 0.49, 1.16], ["Si", -1.88, 2.0, -1.19], ["O", 0.32, 2.66, 1.34], ["O", 2.0, -2.13, 0.7], ["Si", 1.26, -2.67, -0.7], ["Si", -3.13, -0.17, 0.74], ["Si", 0.92, 1.81, 2.57], ["Si", -1.24, -2.38, -2.51], ["O", -1.77, 3.22, -0.16], ["Si", 0.71, 2.08, -2.95]], "0": [["O", 2.16, 0.38, -0.41], ["O", 0.76, 0.29, 2.16], ["O", -0.49, -1.83, -1.45], ["O", -2.38, 0.63, -0.18], ["O", -0.56, 1.89, -1.55], ["O", 1.26, -2.04, 0.75], ["Si", 0.7, -2.71, -0.62], ["O", 2.14, -0.11, 2.07], ["Si", -2.07, 2.02, -0.99], ["O", -2.3, -0.84, 1.89], ["O", -0.17, 2.86, 1.7], ["Si", 0.49, 1.87, 2.79], ["Si", 2.86, 1.72, -0.93], ["Si", -3.36, -0.14, 0.88], ["Si", 0.48, 2.21, -2.78], ["O", 1.94, 2.38, -2.12]], "-1": [["O", 2.04, 0.14, -0.7], ["O", 0.65, 0.52, 2.02], ["O", 0.83, -1.97, 0.92], ["O", -0.59, 1.89, -1.32], ["O", -0.82, -1.83, -1.32], ["O", -2.36, 0.61, 0.15], ["Si", 0.32, -2.7, -0.42], ["Si", -2.11, 1.93, -0.77], ["O", 1.84, -0.21, 2.55], ["Si", 2.71, 1.53, -0.88], ["Si", 0.42, 2.12, -2.61], ["O", -2.53, -1.13, 2.01], ["Si", 0.26, 1.87, 2.91], ["O", 0.27, 0.77, -3.51], ["Si", -3.46, -0.23, 1.04], ["O", 1.54, -2.94, -1.44]], "-2": [["O", 1.11, 0.43, -1.7], ["O", -1.35, -1.54, -0.4], ["O", 1.11, -0.15, 1.79], ["O", -1.23, 1.67, 0.64], ["Si", 1.63, -1.6, 2.01], ["Si", -1.04, -2.35, -1.68], ["Si", 1.63, 1.87, -1.89], ["O", 1.64, -2.65, 0.72], ["O", 1.59, 2.88, -0.58], ["O", 0.5, -2.46, -2.29], ["Si", -0.96, 2.66, 1.91], ["O", -1.78, -1.88, 2.39], ["O", -1.76, 2.17, -2.26], ["O", 0.54, 2.72, 2.47], ["O", -3.71, -0.66, 1.12], ["O", -3.71, 0.94, -1.03]], "-3": [["O", -1.17, 1.7, 0.41], ["O", -1.14, -1.72, -0.41], ["O", 1.25, 0.24, -1.72], ["O", 1.27, -0.24, 1.71], ["Si", 1.78, -1.69, 1.91], ["Si", 1.77, 1.68, -1.93], ["Si", -0.87, 2.5, 1.7], ["Si", -0.86, -2.49, -1.72], ["O", 1.79, -2.72, 0.61], ["O", 1.8, 2.71, -0.63], ["O", -1.63, -2.05, 2.36], ["O", -1.65, 2.04, -2.38], ["O", 0.65, 2.59, 2.34], ["O", 0.65, -2.58, -2.38], ["O", -3.53, -0.8, 1.07], ["O", -3.55, 0.8, -1.09]]}}}, "notes": {"on all the methods": ["Charges from +3 to −3 were calculated, in a supercell of 72 atoms whose images lie 9.8 Å apart. There, at one mean-value k-point, away from Γ, VASP relaxed 124 defect structures with PBEsol, and then, with r²SCAN, the best at each charge that the defect held. A relaxation stops, often at its first step in the second functional, once it is predicted to gain under 4 meV more in the first or 8 meV in the second (16 after its first step), and that gain is counted. One that runs out of steps may have up to 50 meV left. The size correction (after Kumagai and Oba) uses a static permittivity of 4.4 to 4.6 by axis. Of the structures in PBEsol, 64 began from random distortions, at charges of +3, +2, +1, 0, −1 and −3, and twelve of these came to no usable end. Where PBEsol left other forms near the best there, the lowest few were relaxed in r²SCAN too. Last, 13 in PBEsol began from the best structure of a nearby charge. That stage found no clearly lower state that is counted. Since the first supercell's size can decide between close structures, seven more of them, at charges of +2, +1, 0 and −1, were relaxed in r²SCAN in a larger one too. No clearly lower state came of that.", "The search didn't go past a charge of +3, at which two O are bonded to each other. Such a state can often take a further hole, so a higher charge may be stable.", "At a charge of +3 and +2 the larger supercell changed the energy by far more than is usual, so the two cells may have relaxed to different structures, and the energies and levels there are less sure.", "Only the nearest neighbours are listed, so longer bonds may be left out.", "Every value leaves out spin–orbit coupling, which in r²SCAN hardly changes the host's gap.", "The host was relaxed with its symmetry kept. On a coarser k-mesh that both codes took, VASP's gap with the supercell's PAW files differs from our DFT code's in HSE06 by −0.005 eV (−0.1%), and in DD-RSH-CAM by −0.001 eV (+0.0%).", "DD-RSH-CAM's share of exact exchange comes from the electronic permittivity in r²SCAN, and wasn't made self-consistent. Fitted to the screening in the random-phase approximation on r²SCAN's bands, its inverse range is 1.42 Å⁻¹.", "The search can still miss a lower structure. In 91 settled defects of a random sample, twelve further random starting structures at each charge that they held lowered the least energy at some Fermi level by over 0.1 eV in 11, in r²SCAN's first supercell. The median of those falls was 0.4 eV (17% of the gap), and the largest 1.9 eV. Counting unstable charges too, 27 of 424 states fell by over 0.1 eV. This record's values include no such further random structures.", "To scale any error here, 0.1 eV is 1.3% of this crystal's gap in HSE06. The tests and other runs of ours that the methods' notes cite mostly used earlier builds of the programs."], "on r²SCAN": ["Aligned by the mean electrostatic potential, HSE06's valence-band top lies 0.89 eV below r²SCAN's, and its conduction-band bottom 0.30 eV above r²SCAN's, whose gap is 6.60 eV with the supercell's settings. Unless it is said below, a deep level stays put while those edges move, so its depth changes by that edge's shift.", "With r²SCAN, VASP also relaxed the states that are stable or nearly so in a larger supercell, of 162 atoms whose images lie 13.8 Å apart, and corrected them likewise. That changed their energies by +1.25 eV at +3, +0.68 eV at +2, −0.15 eV at +1, −0.17 eV at 0, −0.08 eV at −1, +0.07 eV at −2 with the hole trapped and +0.26 eV at −3. The results include those changes, while the structures and the relaxation that follows a capture are the first cell's. Any other charge takes the change of the nearest one that was repeated without a trapped carrier. Counting from the valence-band top, the first cell alone gave (+3/+1) at 1.57 eV; (+1/0) at 2.66 eV; (0/−1) at 2.96 eV; (−1/−2) unsettled at 3.53 eV; (−2/−3) at 5.37 eV. A still larger cell might move (+3/+1) and (−2/−3) by up to as much again, either way.", "The level (+3/+1) takes more than one electron at once (negative U), and there the charge +2 lies 0.38 eV higher. The level (−1/−2) isn't settled, since if the localised hole comes out too deep, it comes out too near the valence band. The crossing (−1/−3) doesn't depend on that, and lies 4.63 eV above the valence-band top. At the level (−2/−3) the hole is localised on a single O (one with 1 Na and 1 Si neighbours). Its energy is taken from the orbital that it empties, in the distorted cell with that orbital filled, since r²SCAN would spread it out, and moves with the valence-band top from r²SCAN to HSE06.", "At a charge of −3, it has 4 O at 2.10 to 2.14 Å, where Si had 4 O at 1.61 Å, and lies 0.3 Å off the site, and 4 O atoms have moved 0.7 to 0.8 Å off their sites. At a charge of −1, it has 6 O at 2.16 to 2.44 Å, where Si had 4 O at 1.61 Å (of which 1 O is now 3.15 Å away), and lies 1.6 Å off the site, and 4 O atoms have moved 1.0 to 1.3 Å off their sites, and two O have formed a bond of 1.49 Å. At a charge of 0, with one unpaired electron and 82% of the atoms' spin on two O, it has 6 O at 2.23 to 2.51 Å, where Si had 4 O at 1.61 Å (of which 1 O is now 2.98 Å away), and lies 1.7 Å off the site, and 7 O atoms have moved 0.9 to 1.2 Å off their sites, and two O have formed a bond of 1.44 Å. At a charge of +1, it has 6 O at 2.35 to 2.70 Å, where Si had 4 O at 1.61 Å (of which 2 O are now 2.94 to 3.00 Å away), and lies 2.0 Å off the site, and 3 O atoms have moved 1.2 to 1.5 Å off their sites, and two O have formed a bond of 1.46 Å. At a charge of +3, it has 5 O at 2.20 to 2.58 Å, where Si had 4 O at 1.61 Å (of which 2 O are now 2.82 to 2.90 Å away), and lies 2.4 Å off the site, and one O atom has moved 1.5 Å towards the defect's site, and two O have formed a bond of 1.29 Å. At a charge of −2 the defect has the localised hole. 88% of its orbital is on one O. The O's bond to Si, of 1.55 Å, lengthens by 0.09 Å, and its bond to Na, of 2.10 Å, lengthens by 0.07 Å. The angle between those two bonds opens from 118° to 127°.", "At a charge of 0 the defect can capture an electron from the conduction-band bottom, which frees 4.75 eV. The atoms then move, by 8.1 amu^½ Å in mass-weighted distance, and give 1.50 eV to phonons, so the emission peaks at 3.25 eV. Of that relaxation, 0.41 eV is the correction for the cell's size, mostly for the ions' polarisation beyond it. The motion and its forces are only those within the cell. By the forces that set off that motion, the phonons' mean energy is 79 meV. That makes the band 0.81 eV wide at half its height in the cold, and 0.85 eV at 300 K. The two states' parabolas cross 1.8 eV up, which is the classical barrier to capture without light. Any error in HSE06's gap passes into these energies. Stiff modes rule the phonons' mean energy, and far softer ones the atoms' motion, so that Huang–Rhys factor can't be trusted. In our tests of an earlier version of this method in GaN, emission peaks were 0.15 to 0.9 eV too low, or 4 to 26% of its gap.", "At a charge of +3, +2 and +1 at least one starting structure didn't settle, or moved atoms too far out for this cell, and is left out. At a charge of +3, +1, 0 and −1 even the tetrahedra far from the defect turn, though they keep their bonds, so the energy there depends more than usual on the cell's size.", "By this method a hole also traps itself in the perfect crystal, by 0.68 eV, so no more than the rest of its depth binds it to the defect.", "These numbers aren't settled, and are only for information. Counted from the valence-band top, the runs put the level (−1/−2) at 3.69 eV.", "O₂ is taken as no richer than at 1000 K and 1 bar, and all else is at 0 K. With the Fermi level less than 1.35 eV below the conduction-band bottom its energy is below zero, so it would form until it had pushed the Fermi level back.", "The supercell's shape and volume were held, and the strain around this Na reaches its images, so the formation energies may be too high or too low.", "The size correction reaches 3.8 eV in the first supercell, so the energy at a charge of +3 and −3 is less sure. The level (+3/+1) lies inside r²SCAN's own valence band, and would leave the gap if it moved with that edge to HSE06's. The charge −2 may not be stable, since its hole moves with a band edge that may lie far beyond HSE06's. HSE06 often makes so wide a gap too narrow, by a few tenths of an eV or, in the widest, by over 2 eV, so levels may lie further from one edge or both than is given, and one just inside the true gap may be missed. The edges' error also passes into the formation energies of charged states, and of those with a shallow or localised carrier.", "At a charge of +3, some of the holes are in a bond between the host's own O atoms. In r²SCAN the lowest such bond that we found in the perfect crystal, calculated likewise, has its own level (+2/0) 1.00 eV below the valence-band top. To move two of the defect's holes into one far away would cost 3.74 eV at +3. The perfect crystal wasn't tried with several such bonds, which may attract each other, so a level at which a second one forms may still be the host's.", "The chemical potentials rest on energies at 0 K in r²SCAN, by our DFT code, of the elements, the host and any competing phases, each relaxed within its symmetry and searched for lower magnetic states in small cells. Those phases were picked from lists of known and predicted crystals by earlier calculations and learned potentials' estimates, so one may have been missed. Unmeasured cells that seem to be only the host with a little of the guest weren't counted.", "Between the charges +3 and +1 this Na's Bader charge changes by only 0.01 e, so the carriers that make that difference probably lie mostly on the host's atoms.", "Between the charges +1 and 0 this Na's Bader charge changes by only 0.01 e, so the carriers that make that difference probably lie mostly on the host's atoms.", "Between the charges 0 and −1 this Na's Bader charge changes by only 0.01 e, so the carriers that make that difference probably lie mostly on the host's atoms.", "Between the charges −1 and −3 this Na's Bader charge changes by only 0.02 e, so the carriers that make that difference probably lie mostly on the host's atoms.", "At a charge of +1 and +3 it has moved so far that it is really an interstitial beside a vacancy.", "This Na has no valence electron left to give once the defect's charge is −3, so at −1, +1 and +3 the further holes are on the host's atoms."], "on HSE06": ["Our DFT code then relaxed the perfect cell and twelve of the defect's structures in HSE06, on the same lattice. The perfect cell's atoms moved by up to 0.01 Å, which gained 0.03 eV, and the defect's structures were given the same moves beforehand. The valence-band top and the gap of 7.82 eV are HSE06's by our DFT code for the crystal's own cell, whose atoms were relaxed likewise, but on a k-mesh and with its symmetry kept. That widened the gap by 0.03 eV.", "At each structure's end our DFT code searched for a lower electronic state, with the net spin free. The atoms were held in that search, so it can miss a state that is lower only once they have moved. For the states that count it found none more than 0.03 eV lower.", "At a charge of +1 the defect was also relaxed from the structure and spin that it first had in DD-RSH-CAM, which gave no clearly lower state that it holds tightly. At a charge of 0 the defect was also relaxed from the structure and spin that it first had in DD-RSH-CAM, which gave the state that counts, whose gain on relaxing is from there. At a charge of −1 the defect was also relaxed from the structure and spin that it first had in DD-RSH-CAM, which gave no clearly lower state that it holds tightly. At a charge of −2 the defect was also relaxed from the structure and spin that it first had in DD-RSH-CAM, which gave no clearly lower state that it holds tightly.", "With r²SCAN, VASP also relaxed the states that are stable or nearly so in a larger supercell, of 162 atoms whose images lie 13.8 Å apart, and corrected them likewise. That changed their energies by +1.25 eV at +3, +0.68 eV at +2, −0.15 eV at +1, −0.17 eV at 0, −0.08 eV at −1, +0.07 eV at −2 and +0.26 eV at −3. HSE06 wasn't run in that cell, and its energies at those charges are given the same changes. A still larger cell might move a level by up to as much again, either way. Any other charge takes the change of the nearest one that was repeated without a trapped carrier. Where its own hole is spread and not trapped, that state takes the change of the one without it.", "As the Fermi level rises through the gap, the defect's charge goes from +3 to +1, then 0, then −1, then −3. (+3/+1) lies 0.94 eV above the valence-band top and 6.89 eV below the conduction-band bottom. It takes more than one electron at once (negative U), and there the charge +2 lies 0.41 eV higher. (+1/0) lies 2.91 eV above the valence-band top and 4.91 eV below the conduction-band bottom. (0/−1) lies 2.94 eV above the valence-band top and 4.88 eV below the conduction-band bottom. (−1/−3) lies 4.62 eV above the valence-band top and 3.20 eV below the conduction-band bottom. It takes more than one electron at once (negative U), and there the charge −2 lies 0.24 eV higher.", "Counting from the valence-band top, the study from r²SCAN's energies, in HSE06's gap of 7.79 eV on r²SCAN's structure, has (+3/+1) at 0.87 eV; (+1/0) at 2.64 eV; (0/−1) at 3.04 eV; (−1/−2) unsettled at 3.68 eV; (−2/−3) at 5.57 eV. That study's energy at a charge of −2 isn't plain r²SCAN's, whose self-interaction tends to spread a carrier. The trapped hole's energy is taken from its orbital, as calculated in the same structure without that carrier.", "At a charge of −3, it has 4 O at 2.10 to 2.13 Å, where Si had 4 O at 1.61 Å, and lies 0.3 Å off the site, and 4 O atoms have moved 0.7 to 0.8 Å off their sites. At a charge of −1, it has 6 O at 2.14 to 2.48 Å, where Si had 4 O at 1.61 Å (of which 1 O is now 3.12 Å away), and lies 1.6 Å off the site, and 5 O atoms have moved 0.9 to 1.2 Å off their sites, and two O have formed a bond of 1.45 Å. At a charge of 0, with one unpaired electron and 86% of the atoms' spin on one O, it has 6 O at 2.19 to 2.45 Å, where Si had 4 O at 1.61 Å (of which 1 O is now 3.21 Å away), and lies 1.8 Å off the site, and 7 O atoms have moved 0.9 to 1.2 Å off their sites, and two O have formed a bond of 1.45 Å. At a charge of +1, it has 6 O at 2.34 to 2.69 Å, where Si had 4 O at 1.61 Å (of which 2 O are now 2.93 to 2.99 Å away), and lies 2.0 Å off the site, and 2 O atoms have moved 1.5 to 1.6 Å off their sites, and two O have formed a bond of 1.42 Å. At a charge of +3, it has 5 O at 2.19 to 2.57 Å, where Si had 4 O at 1.61 Å (of which 2 O are now 2.78 to 2.86 Å away), and lies 2.4 Å off the site, and one O atom has moved 1.5 Å towards the defect's site, and two O have formed a bond of 1.27 Å.", "The defect's own relaxation in HSE06 gained 0.08 eV at +3, 0.10 eV at +2, 0.08 eV at +1, 0.40 eV at 0, 0.06 eV at −1, 0.21 eV at −2 and 0.02 eV at −3. With self-interaction taken out, the study in r²SCAN traps a hole 5.57 eV from the valence-band top, at a charge of −2. Methods can differ by half an eV or more on such a carrier, even on one structure.", "The following capture's numbers are only for information, and aren't settled, since one of its two states isn't counted as stable. At a charge of −2 the defect can capture an electron from the conduction-band bottom, which frees 3.44 eV. Of that relaxation, 0.58 eV is the correction for the cell's size, mostly for the ions' polarisation beyond it. The motion and its forces are only those within the cell. By the forces that set off that motion, the phonons' mean energy is 91 meV, and so the Huang–Rhys factor is 16. That makes the band 0.87 eV wide at half its height in the cold, and 0.90 eV at 300 K. The two states' parabolas cross 0.63 eV up, which is the classical barrier to capture without light. Any error in HSE06's gap passes into these energies. This capture is at the level (−2/−3), 4.38 eV above the valence-band top and 3.44 eV below the conduction-band bottom. That isn't among the levels above, since the state at a charge of −2 misses being stable by 0.24 eV where it comes nearest. In that state, with one unpaired electron and 89% of the atoms' spin on two O, it has 4 O at 2.04 to 2.17 Å, where Si had 4 O at 1.61 Å, and lies 0.6 Å off the site, and 2 O atoms have moved 0.9 Å away from the defect's site.", "At a charge of +3, +2 and +1 at least one starting structure didn't settle, or moved atoms too far out for this cell, and is left out. At a charge of +1, 0 and −1 even the tetrahedra far from the defect turn, though they keep their bonds, so the energy there depends more than usual on the cell's size.", "The charge 0 is stable by only 0.01 eV, which is within this method's error, so it may not be stable at all. HSE06 often makes so wide a gap too narrow, by a few tenths of an eV or, in the widest, by over 2 eV, so levels may lie further from one edge or both than is given, and one just inside the true gap may be missed.", "The search can miss holes that are trapped on separate anions, and the hybrid was given a further start for them only where its notes say so, on one choice of atoms. So a state with several holes may lie lower than any here, by some tenths of an eV or more, which would move or add levels on the valence band's side.", "At a charge of +3, some of the holes are in a bond between the host's own O atoms. In HSE06 the lowest such bond that we found in the perfect crystal, calculated likewise, has its own level (+2/0) 0.93 eV below the valence-band top. To move two of the defect's holes into one far away would cost 3.72 eV at +3. The perfect crystal wasn't tried with several such bonds, which may attract each other, so a level at which a second one forms may still be the host's.", "At a charge of +1 and +3 it has moved so far that it is really an interstitial beside a vacancy.", "This Na has no valence electron left to give once the defect's charge is −3, so at −1, +1 and +3 the further holes are on the host's atoms."], "on DD-RSH-CAM": ["Our DFT code then relaxed the perfect cell and 14 of the defect's structures in DD-RSH-CAM, on the same lattice. The perfect cell's atoms moved by up to 0.10 Å, which gained 1.05 eV, and the defect's structures were given the same moves beforehand. The valence-band top and the gap of 10.96 eV are DD-RSH-CAM's by our DFT code for the crystal's own cell, whose atoms were relaxed likewise, but on a k-mesh and with its symmetry kept. That widened the gap by 0.13 eV. DD-RSH-CAM's share of exact exchange falls from 100% at short range to 42% at long range, which is the inverse of the crystal's electronic permittivity, and is half way between at 0.3 Å.", "At each structure's end our DFT code searched for a lower electronic state, with the net spin free. The atoms were held in that search, so it can miss a state that is lower only once they have moved. For the states that count it found none more than 0.03 eV lower.", "At a charge of +1 the defect was also relaxed from the structure and spin that it first had in HSE06, which gave no clearly lower state that it holds tightly. At a charge of 0 the defect was also relaxed from the structure and spin that it first had in HSE06, which gave no clearly lower state that it holds tightly. At a charge of −1 the defect was also relaxed from the structure and spin that it first had in HSE06, which gave no clearly lower state that it holds tightly. At a charge of −2 the defect was also relaxed from the structure and spin that it first had in HSE06, which gave no clearly lower state that it holds tightly. At a charge of −1 the defect was also relaxed from this hybrid's state at a charge of −2, with a further hole put on another O nearby, which gave no clearly lower state with that hole trapped. At a charge of +1 the defect was also relaxed from this hybrid's state at a charge of 0, with a further hole put on another O nearby, which gave no clearly lower state with that hole trapped.", "With r²SCAN, VASP also relaxed the states that are stable or nearly so in a larger supercell, of 162 atoms whose images lie 13.8 Å apart, and corrected them likewise. That changed their energies by +1.25 eV at +3, +0.68 eV at +2, −0.15 eV at +1, −0.17 eV at 0, −0.08 eV at −1, +0.07 eV at −2 and +0.26 eV at −3. DD-RSH-CAM wasn't run in that cell, and its energies at those charges are given the same changes. A still larger cell might move a level by up to as much again, either way. Any other charge takes the change of the nearest one that was repeated without a trapped carrier. Where its own hole is spread and not trapped, that state takes the change of the one without it.", "As the Fermi level rises through the gap, the defect's charge goes from +3 to +2, then +1, then 0, then −1, then −2, then −3. (+3/+2) lies 2.95 eV above the valence-band top and 8.02 eV below the conduction-band bottom. (+2/+1) lies 3.32 eV above the valence-band top and 7.64 eV below the conduction-band bottom. (+1/0) lies 4.73 eV above the valence-band top and 6.23 eV below the conduction-band bottom. (0/−1) lies 5.33 eV above the valence-band top and 5.63 eV below the conduction-band bottom. (−1/−2) lies 6.27 eV above the valence-band top and 4.70 eV below the conduction-band bottom. (−2/−3) lies 6.92 eV above the valence-band top and 4.05 eV below the conduction-band bottom.", "Counting from the valence-band top, the study from r²SCAN's energies, in HSE06's gap of 7.8 eV, has (+3/+1) at 0.87 eV; (+1/0) at 2.64 eV; (0/−1) at 3.04 eV; (−1/−2) unsettled at 3.68 eV; (−2/−3) at 5.57 eV. That puts (+3/+1) 6.92 eV, (+1/0) 5.15 eV, (0/−1) 4.75 eV and (−2/−3) 2.23 eV below HSE06's conduction-band bottom. That study's energy at a charge of −2 isn't plain r²SCAN's, whose self-interaction tends to spread a carrier. The trapped hole's energy is taken from its orbital, as calculated in the same structure without that carrier.", "At a charge of −3, it has 4 O at 2.09 to 2.12 Å, where Si had 4 O at 1.59 Å, and lies 0.3 Å off the site, and 4 O atoms have moved 0.7 to 0.8 Å off their sites. At a charge of −2, with one unpaired electron and 89% of the atoms' spin on one O, it has 4 O at 2.03 to 2.27 Å, where Si had 4 O at 1.59 Å, and lies 0.5 Å off the site, and 2 O atoms have moved 0.8 to 0.9 Å away from the defect's site. At a charge of −1, it has 6 O at 2.11 to 2.54 Å, where Si had 4 O at 1.59 Å (of which 1 O is now 3.08 Å away), and lies 1.6 Å off the site, and 7 O atoms have moved 0.8 to 1.0 Å off their sites, and two O have formed a bond of 1.42 Å. At a charge of 0, with one unpaired electron and 90% of the atoms' spin on one O, it has 6 O at 2.19 to 2.52 Å, where Si had 4 O at 1.59 Å (of which 1 O is now 3.15 Å away), and lies 1.8 Å off the site, and 7 O atoms have moved 0.8 to 1.0 Å off their sites, and two O have formed a bond of 1.43 Å. At a charge of +1, it has 6 O at 2.29 to 2.75 Å, where Si had 4 O at 1.59 Å (of which 2 O are now 2.89 Å away), and lies 2.0 Å off the site, and 2 O atoms have moved 1.4 to 1.8 Å off their sites, and two O have formed a bond of 1.38 Å.", "The defect's own relaxation in DD-RSH-CAM gained 1.31 eV at +3, 0.92 eV at +2, 1.35 eV at +1, 1.70 eV at 0, 0.79 eV at −1, 0.90 eV at −2 and 0.22 eV at −3. With self-interaction taken out, the study in r²SCAN traps a hole 5.57 eV from the valence-band top, at a charge of −2. Methods can differ by half an eV or more on such a carrier, even on one structure.", "At a charge of 0 the defect can capture an electron from the conduction-band bottom, which frees 5.63 eV. The atoms then move, by 4.3 amu^½ Å in mass-weighted distance, and give 1.60 eV to phonons, so the emission peaks at 4.03 eV. Of that relaxation, 0.40 eV is the correction for the cell's size, mostly for the ions' polarisation beyond it. The motion and its forces are only those within the cell. By the forces that set off that motion, the phonons' mean energy is 98 meV. That makes the band 0.93 eV wide at half its height in the cold, and 0.95 eV at 300 K. The two states' parabolas cross 2.5 eV up, which is the classical barrier to capture without light. Any error in DD-RSH-CAM's gap passes into these energies. Stiff modes rule the phonons' mean energy, and far softer ones the atoms' motion, so that Huang–Rhys factor can't be trusted. This hybrid's light, as it's calculated here, wasn't checked against measurement.", "At a charge of +3, +2 and +1 at least one starting structure didn't settle, or moved atoms too far out for this cell, and is left out. At a charge of +2, +1, 0 and −1 even the tetrahedra far from the defect turn, though they keep their bonds, so the energy there depends more than usual on the cell's size.", "In the study in r²SCAN, the last hole at a charge of +2 is bound hardly more deeply, if at all, than one that traps itself in the perfect crystal, which gains 0.68 eV with its self-interaction avoided. So it may belong or pass to the host, and that charge may not be stable. In our tests on oxides of Zn, Cd or main-group metals, DD-RSH-CAM's gap was usually wider than the measured one, in nine of them by 0.7 eV on average. So this gap may be too wide, and levels may lie nearer one edge or both than is given.", "The search can miss holes that are trapped on separate anions, and the hybrid was given a further start for them only where its notes say so, on one choice of atoms. So a state with several holes may lie lower than any here, by some tenths of an eV or more, which would move or add levels on the valence band's side.", "At a charge of +3, some of the holes are in a bond between the host's own O atoms. We have no sound result for such a bond in the perfect crystal, which may form it as readily, so a level at which it forms may be the host's rather than the guest's.", "At a charge of +1 it has moved so far that it is really an interstitial beside a vacancy.", "This Na has no valence electron left to give once the defect's charge is −3, so at −1 and +1 the further holes are on the host's atoms."]}, "run_times": ["HSE06 single point, with a search for lower states, in our DFT code (72 atoms): 12 s on one H200.", "HSE06 relaxation, with a search for lower states, in our DFT code (72 atoms): 12 s on one H200.", "HSE06 band edges of the host in our DFT code (9 atoms): 10 s on 16 vCPUs (AMD EPYC).", "HSE06 relaxation of the host's own cell in our DFT code (9 atoms): 19 s on 8 vCPUs (AMD EPYC).", "HSE06 band edges of the host in our DFT code (9 atoms): 29 s on 8 vCPUs (Intel Xeon).", "HSE06 relaxation, with a search for lower states, in our DFT code, 13 runs (72 atoms): 256 to 1,427 s each on 8 vCPUs (AMD EPYC, Intel Xeon).", "DD-RSH-CAM single point, with a search for lower states, in our DFT code (72 atoms): 22 s on one H200.", "DD-RSH-CAM relaxation, with a search for lower states, in our DFT code (72 atoms): 17 s on one H200.", "DD-RSH-CAM band edges of the host in our DFT code (9 atoms): 22 s on 16 vCPUs (AMD EPYC).", "DD-RSH-CAM relaxation of the host's own cell in our DFT code (9 atoms): 56 s on 8 vCPUs (AMD EPYC).", "DD-RSH-CAM band edges of the host in our DFT code (9 atoms): 30 s on 8 vCPUs (AMD EPYC).", "DD-RSH-CAM relaxation, with a search for lower states, in our DFT code, 15 runs (72 atoms): 518 to 2,363 s each on 8 vCPUs (AMD EPYC, Intel Xeon).", "HSE06 single point, with a search for lower states, in our DFT code (72 atoms): 85 s on 8 vCPUs (AMD EPYC).", "DD-RSH-CAM single point, with a search for lower states, in our DFT code (72 atoms): 125 s on 8 vCPUs (AMD EPYC).", "HSE06 single point of a reference in our DFT code, 2 runs (1 to 2 atoms): 11 to 18 s each on 8 vCPUs (AMD EPYC).", "r²SCAN single point, with a search for lower states, in our DFT code, 7 runs (72 atoms): 33 to 71 s each on 8 vCPUs (AMD EPYC, Intel Xeon).", "r²SCAN single point of a reference in our DFT code, 2 runs (1 to 2 atoms): 3 to 4 s each on 8 vCPUs (AMD EPYC).", "G₀W₀ of the host in our DFT code (9 atoms): 6 s on 16 vCPUs (AMD EPYC).", "G₀W₀ of a doped supercell in our DFT code, 3 runs (72 atoms): 78 to 172 s each on 16 vCPUs (Intel Xeon)."]}